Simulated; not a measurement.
{"title": "Dissociative adsorption, on bare Mo(110): SiH₃(NiPr₂) dissociates at its bond to NiPr₂", "sort": "dissociative adsorption", "process": "Steps of this sort occur in chemical vapour and atomic layer deposition. These molecules and this surface are one of many combinations that were calculated for comparison, and need not be a working process.", "equation": "SiH₃(NiPr₂) → SiH₃* + NiPr₂*", "notation": "A star marks what is bound to the surface. NiPr₂ is diisopropylamido.", "surface": "bare Mo(110)", "molecules": ["SiH₃(NiPr₂), (diisopropylamino)silane (DIPAS)"], "series": [{"series": "on several surfaces: SiH₃(NiPr₂) dissociates at its bond to NiPr₂", "what_changes": "the surface", "here": "bare Mo(110)"}, {"series": "on bare Mo(110): SiH₃L dissociates at its bond to L", "what_changes": "the ligand L", "here": "NiPr₂"}], "method": {"slab": "The slab was cut from the bulk crystal, with 4 atomic layers. The lowest 2 are held at the bulk's places. The cell has r²SCAN+rVV10's own lattice constants. For this record DFT relaxed all but the 32 held atoms of the slab's 64 (Mo₆₄), in a periodic cell of 10.89 by 10.89 Å at 109° (1.12 nm²) that is 25 Å high.", "dft": "Plane-wave PAW DFT in our DFT code, with a cutoff of 510 eV (around which the plane waves fade out), a 3×3 mesh of k-points centred on Γ, Gaussian smearing of 0.2 eV and a dipole correction. Each gas is one molecule in a box, at the same cutoff. Structures were converged on r²SCAN+rVV10's own forces, to 0.03 eV/Å unless a doubt says otherwise, by our optimiser, in which a learned potential only chooses the next point. Each energy is then a single point with a search for lower electronic states, magnetic ones included. The values in rev-vdW-DF2 and RPBE are such single points on r²SCAN+rVV10's structures, and not those methods' own minima or saddles. RPBE has no dispersion term, so can put a state that dispersion binds, as it does a large adsorbed molecule, far too high.", "search": "Paths were searched with the potential PET-MAD (PET-MAD-S 1.6, learned from r²SCAN without spin), with D3(BJ) added. From 3 choices of reacting atoms it relaxed 203 poses with the bonds half made, tried to climb from 32 of them to saddles, and drove the bonds from 20 other starts, and found 4 paths, repeats included. The choices were of these sorts: over one Mo atom; with the molecule's Si brought to a Mo atom bonded to ten Mo, and its N to a Mo atom bonded to ten Mo; with only the ligand brought to a Mo atom bonded to ten Mo. A second learned potential made 142 further searches for saddles and relaxed 200 poses of the adsorbed gas. The path that is given began as the second potential's proposal. 5 of the lowest paths were then tried in DFT. The record gives one that runs downhill from the gas if there is one, and otherwise the lowest, preferring those without side reactions. Each saddle has a negative curvature in DFT, and was followed down on both sides. A lower path, or another reaction altogether, may exist. Any barrier between the gas and the path's start wasn't searched for in DFT.", "zero_point_terms": "They are harmonic, from the vibrations of 11 atoms at and around the reacting bonds, with all the others held. Each is for r²SCAN+rVV10's own states, and needn't suit a method whose value is between others. None is given for a value whose free molecule isn't wholly among those atoms.", "warnings": "The optimiser's points go through the program's interface for dynamics, which can warn of a trajectory's energy whenever the search jumps to an unrelated structure. A real change of electronic state at a given structure shows against its single point, and is then listed as a doubt."}, "known_errors": ["This sort of step missed our check against measurements. Against 10 barriers from the gas to the dissociation of H₂, CH₄ and NH₃ on elemental metals, derived from experiments, r²SCAN+rVV10 was off by 0.34 eV on average (55% of their mean size), and too low in 9. Of 24 differences over 0.3 eV between those cases, r²SCAN+rVV10 had the right sign in 24, and was off by 0.26 eV (35%) on average. Most of the references are for a rigid face, where ours relaxes. That of H₂ on Ru is on the way in from the gas, where ours is a later saddle. No precursor was checked.", "In 97 random steps of this kind, searched with one potential, a second search with twice the tries found a path more than 0.1 eV lower, or one with no barrier, in 16, where barriers averaged 0.9 eV. Three slower ones hadn't ended, and neither search can find a mechanism that wasn't among its routes.", "On our structures, mostly of non-metals, VASP's single points repeated 133 of r²SCAN+rVV10's barriers to 0.008 eV on average (1% of their mean size), and 159 reaction energies to 0.012 eV (1%). A finer k-mesh moved such values by under 0.01 eV on average (under 1%), and by 0.17 eV at most.", "Energies are electronic ones, extrapolated to no smearing, with no zero-point, thermal or entropy terms and no spin–orbit coupling. They hold for this slab and coverage, and the slab's size wasn't varied for this case."], "doubts": ["Some of these results are doubtful; see the notes after them."], "reacting_bonds": {"site_and_mechanism": "with the molecule's Si brought to a Mo atom bonded to ten Mo, and its N to a Mo atom bonded to ten Mo", "bonds_to_break": ["Si65–N72"], "pairs_that_the_search_drew_together": ["Si65–Mo52", "N72–Mo64"]}, "outcome": "One saddle was found on the path.", "values": [{"quantity": "barrier", "definition": "The energy of the saddle less that of the path's start.", "eV": {"r²SCAN+rVV10": 0.45, "rev-vdW-DF2": 0.41, "RPBE": 0.43}, "agreement": "The slab's 2 methods with dispersion span 0.04 eV, or 9% of r²SCAN+rVV10's value.", "zero_point_term_to_add_eV": {"r²SCAN+rVV10": -0.06}}, {"quantity": "saddle's energy from the gas", "definition": "The energy of the saddle less that of the reactants apart. It's negative where the saddle lies below the gas's level.", "eV": {"r²SCAN+rVV10": -2.74, "rev-vdW-DF2": -2.38, "RPBE": -0.46}, "agreement": "The slab's 2 methods with dispersion agree on the sign, and span 0.36 eV, or 13% of r²SCAN+rVV10's value. RPBE, without dispersion, has the same sign as r²SCAN+rVV10."}, {"quantity": "reverse barrier", "definition": "The energy of the saddle less that of the path's end.", "eV": {"r²SCAN+rVV10": 0.6, "rev-vdW-DF2": 0.52, "RPBE": 0.44}, "agreement": "The slab's 2 methods with dispersion span 0.08 eV, or 13% of r²SCAN+rVV10's value.", "zero_point_term_to_add_eV": {"r²SCAN+rVV10": 0.03}}, {"quantity": "adsorption energy", "definition": "The energy of the path's start less that of the reactants apart. It's negative where the gas binds, before it reacts. Only places near the reacting sites were searched.", "eV": {"r²SCAN+rVV10": -3.18, "rev-vdW-DF2": -2.79, "RPBE": -0.89}, "agreement": "The slab's 2 methods with dispersion agree on the sign, and span 0.39 eV, or 12% of r²SCAN+rVV10's value. RPBE, without dispersion, has the same sign as r²SCAN+rVV10."}, {"quantity": "reaction energy", "definition": "The energy of the path's end less that of the reactants apart. It's negative where the step releases energy. The product is the minimum in which this path ends, and may not be the lowest.", "eV": {"r²SCAN+rVV10": -3.34, "rev-vdW-DF2": -2.9, "RPBE": -0.89}, "agreement": "The slab's 2 methods with dispersion agree on the sign, and span 0.44 eV, or 13% of r²SCAN+rVV10's value. RPBE, without dispersion, has the same sign as r²SCAN+rVV10."}, {"quantity": "reaction energy to the lowest product found", "definition": "The same equation's energy, to the lowest product of a separate search over sites and conformers, which a learned potential proposed and DFT relaxed. No path to that product was calculated. This case's series take this value. Its route or site, before it relaxed: with only the ligand brought to a Mo atom bonded to ten Mo. In it Si65 is bonded to H66, H67, H68, Mo62, Mo51 and Mo63; N72 is bonded to C73, C70, Mo49 and Mo52.", "eV": {"r²SCAN+rVV10": -3.75, "rev-vdW-DF2": -3.33, "RPBE": -1.4}, "agreement": "The slab's 2 methods with dispersion agree on the sign, and span 0.42 eV, or 11% of r²SCAN+rVV10's value. RPBE, without dispersion, has the same sign as r²SCAN+rVV10."}], "rate_constants": {"about": "log₁₀ of rates in s⁻¹ over one saddle at one site, by harmonic transition-state theory. Each takes its method's energies, and r²SCAN+rVV10's quantum vibrations of the atoms that the zero-point terms cover, with those under 50 cm⁻¹ raised to that. The spread is that of the methods with dispersion. It isn't the whole error, since tunnelling, other paths, anharmonic motion and the other atoms' entropy are left out. None is given where a barrier is too low for the theory, or from a molecule that the method binds by under 3kT. They haven't been checked against measurements, and aren't rates of growth or etching.", "tables": [{"of": "From the path's start over the saddle. The molecule can desorb instead, so this doesn't rank gases by how readily they react.", "rates": [{"celsius": 100, "log10_per_second": {"r²SCAN+rVV10": 7.6, "rev-vdW-DF2": 8.1, "RPBE": 7.8}, "spread_in_decades": 0.5}, {"celsius": 200, "log10_per_second": {"r²SCAN+rVV10": 8.8, "rev-vdW-DF2": 9.2, "RPBE": 8.9}, "spread_in_decades": 0.4}, {"celsius": 300, "log10_per_second": {"r²SCAN+rVV10": 9.5, "rev-vdW-DF2": 9.9, "RPBE": 9.7}, "spread_in_decades": 0.4}, {"celsius": 400, "log10_per_second": {"r²SCAN+rVV10": 10.1, "rev-vdW-DF2": 10.4, "RPBE": 10.2}, "spread_in_decades": 0.3}]}, {"of": "Backwards from the path's end over the saddle.", "rates": [{"celsius": 100, "log10_per_second": {"r²SCAN+rVV10": 3.7, "rev-vdW-DF2": 4.7, "RPBE": 6.0}, "spread_in_decades": 1.0}, {"celsius": 200, "log10_per_second": {"r²SCAN+rVV10": 5.5, "rev-vdW-DF2": 6.3, "RPBE": 7.3}, "spread_in_decades": 0.8}, {"celsius": 300, "log10_per_second": {"r²SCAN+rVV10": 6.7, "rev-vdW-DF2": 7.3, "RPBE": 8.1}, "spread_in_decades": 0.6}, {"celsius": 400, "log10_per_second": {"r²SCAN+rVV10": 7.5, "rev-vdW-DF2": 8.1, "RPBE": 8.7}, "spread_in_decades": 0.6}]}]}, "states": {"about": "All of these are r²SCAN+rVV10's, unless a key names another method. An atom's number is its place in the cell, and a bonded neighbour is any atom within about 1.3 times the sum of the covalent radii, which at a saddle can be a mere contact. Energies count from the surface before the step, with any arriving gas far away. An imaginary wavenumber is from DFT's curvature along a direction that the optimiser's model gave, so its size is a lower limit. Stiff vibrations are the harmonic ones above 1300 cm⁻¹, of the atoms around the reacting bonds alone. Where a molecule has no bound empty level, its LUMO is a state of its box. A d band's centre is taken from 10 eV below the Fermi level to 5 eV above. The dipole is the whole cell's, and is positive where its positive end is on top.", "in_order": [{"state": "the surface before the step", "is": "a minimum", "bonded_neighbours_Å": {"Mo52": "10 Mo at 2.65 to 3.14", "Mo64": "10 Mo at 2.65 to 3.15"}, "bader_charges_e": {"Mo52": -0.07, "Mo64": -0.07}, "work_function_eV": 4.74, "d_band_centres_from_the_fermi_level_eV": {"Mo52": -0.34, "Mo64": -0.34}, "dipole_e_Å": 0.08}, {"state": "the arriving gas", "is": "a molecule of SiC₆H₁₇N", "lengths_Å": {"Si65–N72": 1.72}, "stiff_vibrations_per_cm": [1373, 1407, 2146, 2210, 2216, 3000, 3028], "bonded_neighbours_Å": {"Si65": "H67 1.48, H68 1.48, H66 1.49, N72 1.72", "N72": "C70 1.47, C73 1.47, Si65 1.72"}, "bader_charges_e": {"Si65": 2.9, "N72": -1.54}, "homo_lumo_gap_eV": {"r²SCAN+rVV10": 4.97}}, {"state": "the path's start", "is": "a minimum", "energy_eV": -3.18, "lengths_Å": {"Si65–N72": 1.85, "Si65–Mo52": 2.54, "N72–Mo64": 2.43}, "stiff_vibrations_per_cm": [1318, 1381, 1588, 1661, 2130, 2911, 3018], "bonded_neighbours_Å": {"Mo52": "H67 1.80, Si65 2.54, 10 Mo at 2.70 to 3.15", "Mo64": "N72 2.43, 10 Mo at 2.70 to 3.20, Si65 2.78", "Si65": "H66 1.49, H67 1.69, H68 1.71, N72 1.85, Mo63 2.54, Mo52 2.54, Mo64 2.78", "N72": "C73 1.51, C70 1.51, Si65 1.85, Mo64 2.43"}, "bader_charges_e": {"Mo52": 0.15, "Mo64": 0.25, "Si65": 1.94, "N72": -1.39, "sum over the atoms from the gas": -0.72}, "work_function_eV": 3.58, "dipole_e_Å": 0.77, "other_bonds_since_the_reactants": "Mo52–H67, Mo63–Si65, Mo63–H68 and Mo64–Si65 formed"}, {"state": "the saddle", "is": "a saddle", "energy_eV": -2.74, "lengths_Å": {"Si65–N72": 2.53, "Si65–Mo52": 2.45, "N72–Mo64": 2.13}, "imaginary_wavenumber_per_cm": 144, "stiff_vibrations_per_cm": [1377, 1606, 1663, 2214, 2873, 3019], "bonded_neighbours_Å": {"Mo52": "H67 1.80, Si65 2.45, 10 Mo at 2.70 to 3.19", "Mo64": "N72 2.13, 10 Mo at 2.70 to 3.31, Si65 2.82", "Si65": "H66 1.48, H68 1.73, H67 1.73, Mo52 2.45, Mo63 2.46, Mo64 2.82, Mo51 2.92", "N72": "C73 1.49, C70 1.49, Mo64 2.13"}, "bader_charges_e": {"Mo52": 0.14, "Mo64": 0.44, "Si65": 1.32, "N72": -1.12, "sum over the atoms from the gas": -1.0}, "work_function_eV": 3.61, "dipole_e_Å": 0.75, "other_bonds_since_the_reactants": "Mo51–Si65, Mo52–H67, Mo61–H89, Mo63–Si65 and Mo63–H68 formed"}, {"state": "the path's end", "is": "a minimum", "energy_eV": -3.34, "lengths_Å": {"Si65–N72": 4.13, "Si65–Mo52": 2.5, "N72–Mo64": 2.31}, "stiff_vibrations_per_cm": [1313, 1382, 1544, 1585, 2166, 2734, 3019], "bonded_neighbours_Å": {"Mo52": "H67 1.83, Si65 2.50, 10 Mo at 2.68 to 3.15", "Mo64": "N72 2.31, 10 Mo at 2.60 to 3.25", "Si65": "H66 1.49, H68 1.71, H67 1.72, Mo52 2.50, Mo51 2.53, Mo63 2.53", "N72": "C73 1.50, C70 1.50, Mo60 2.24, Mo64 2.31"}, "bader_charges_e": {"Mo52": 0.13, "Mo64": 0.34, "Si65": 1.19, "N72": -1.13, "sum over the atoms from the gas": -1.27}, "work_function_eV": 3.64, "dipole_e_Å": 0.73, "other_bonds_since_the_reactants": "Mo51–Si65, Mo52–H67, Mo59–H79, Mo60–N72, Mo61–H89, Mo63–Si65 and Mo63–H68 formed"}]}, "structures": {"about": "Positions in Å of the reacting groups and the atoms that hold them, with the vacuum along +z. The slab is periodic in its plane, so two bonded atoms may be printed a cell apart. The minima and saddles are r²SCAN+rVV10's.", "the path's start": "Mo51 5.48 -0.02 12.60; Mo52 4.55 2.56 12.63; Mo59 -0.02 -0.01 12.57; Mo60 -0.95 2.57 12.59; Mo61 0.89 5.16 12.65; Mo63 2.75 -0.02 12.64; Mo64 1.75 2.60 12.68; Si65 3.39 1.45 14.61; H66 4.06 1.02 15.88; H67 4.49 2.73 14.42; H68 2.59 -0.05 14.45; C69 -0.55 2.18 15.85; C70 0.80 1.50 15.66; C71 1.21 0.78 16.95; N72 1.88 2.40 15.10; C73 2.00 3.63 15.97; C74 3.41 4.11 16.26; C75 1.17 4.81 15.47; H76 -0.55 2.90 16.67; H77 -0.88 2.73 14.95; H78 -1.31 1.42 16.05; H79 0.66 0.72 14.90; H80 1.42 1.48 17.76; H81 2.10 0.17 16.79; H82 0.40 0.13 17.27; H83 1.58 3.34 16.94; H84 3.89 4.55 15.38; H85 4.06 3.32 16.64; H86 3.35 4.90 17.02; H87 0.18 4.53 15.12; H88 1.06 5.57 16.24; H89 1.75 5.33 14.67", "the saddle": "Mo51 5.47 -0.02 12.60; Mo52 4.54 2.59 12.62; Mo59 -0.02 -0.01 12.57; Mo60 -0.94 2.57 12.58; Mo61 0.91 5.15 12.62; Mo63 2.71 -0.03 12.62; Mo64 1.77 2.60 12.86; Si65 3.65 1.27 14.48; H66 3.90 1.13 15.93; H67 4.67 2.67 14.41; H68 2.56 -0.07 14.43; C69 -0.80 2.18 15.82; C70 0.59 1.60 15.58; C71 1.10 0.92 16.86; N72 1.53 2.58 14.97; C73 1.71 3.75 15.88; C74 3.15 4.21 16.09; C75 0.87 4.95 15.46; H76 -0.81 2.91 16.63; H77 -1.20 2.70 14.93; H78 -1.50 1.38 16.06; H79 0.48 0.79 14.84; H80 1.29 1.63 17.66; H81 2.00 0.35 16.67; H82 0.33 0.22 17.21; H83 1.35 3.44 16.86; H84 3.60 4.57 15.16; H85 3.79 3.41 16.48; H86 3.15 5.04 16.81; H87 -0.13 4.68 15.13; H88 0.77 5.68 16.27; H89 1.42 5.53 14.68", "the path's end": "Mo51 5.50 -0.03 12.63; Mo52 4.50 2.60 12.64; Mo59 -0.01 -0.04 12.56; Mo60 -0.88 2.61 12.68; Mo61 0.94 5.15 12.56; Mo63 2.72 0.00 12.64; Mo64 1.71 2.53 12.77; Si65 4.13 0.98 14.50; H66 4.14 0.97 15.99; H67 4.29 2.68 14.46; H68 2.65 0.13 14.45; C69 -1.48 1.14 15.81; C70 -0.04 1.21 15.32; C71 0.88 0.84 16.49; N72 0.28 2.48 14.58; C73 0.35 3.58 15.61; C74 1.77 3.88 16.08; C75 -0.32 4.88 15.22; H76 -1.65 1.79 16.68; H77 -2.19 1.44 15.03; H78 -1.72 0.12 16.11; H79 0.12 0.37 14.61; H80 0.71 1.50 17.35; H81 1.93 0.87 16.23; H82 0.63 -0.17 16.80; H83 -0.21 3.22 16.48; H84 2.35 4.33 15.26; H85 2.30 2.99 16.40; H86 1.75 4.60 16.90; H87 -1.33 4.71 14.80; H88 -0.46 5.51 16.10; H89 0.30 5.54 14.57"}, "notes_on_the_results": {"doubts": ["Another proposed path, which might be lower, came to nothing in DFT. It reacted in another way first."]}, "run_times": ["search for the step's paths with the learned potential PET-MAD and D3(BJ) (89 atoms): 3,184 s on 16 vCPUs (AMD EPYC).", "first guesses at the step's saddles with the learned potential PET-MAD and D3(BJ) (89 atoms): 267 s on 16 vCPUs (Intel Xeon).", "searches for saddles and their ends with a learned potential, and not DFT, 3 runs (89 atoms): 8 to 198 s each on one shared H100.", "turning groups about their bonds, with no energies: 2 s on 4 vCPUs (AMD EPYC).", "relaxations with a learned potential, and not DFT, 2 runs (89 atoms): 39 to 55 s each on one shared H100.", "checks of the proposed structures with the learned potential PET-MAD and D3(BJ), 2 runs (89 atoms): 25 to 172 s each on 8 vCPUs (AMD EPYC).", "r²SCAN+rVV10 relaxation in our DFT code, with the learned potential PET-MAD choosing the steps, 8 runs (64 to 89 atoms): 136 to 559 s each on 16 vCPUs (AMD EPYC, Intel Xeon, Intel Xeon 6975P-C).", "r²SCAN+rVV10 single point in our DFT code, with a search for lower electronic states, 11 runs (64 to 89 atoms): 494 to 1,375 s each on 16 vCPUs (AMD EPYC, AMD EPYC 9755, Intel Xeon, Intel Xeon 6975P-C).", "r²SCAN+rVV10 relaxation of a molecule in our DFT code, with the learned potential PET-MAD choosing the steps (25 atoms): 37 s on 8 vCPUs (AMD EPYC).", "r²SCAN+rVV10 single point of a molecule in our DFT code, with a search for lower electronic states (25 atoms): 50 s on 8 vCPUs (AMD EPYC).", "r²SCAN+rVV10 search for saddles and their ends in our DFT code, with the learned potential PET-MAD choosing the steps (89 atoms): 5,107 s on 16 vCPUs (Intel Xeon).", "search for the lowest product with the learned potential PET-MAD and D3(BJ) (89 atoms): 548 s on 16 vCPUs (AMD EPYC).", "rev-vdW-DF2 single point in our DFT code, with a search for lower electronic states, 2 runs (64 to 89 atoms): 246 to 331 s each on 16 vCPUs (AMD EPYC).", "RPBE single point in our DFT code, with a search for lower electronic states, 2 runs (64 to 89 atoms): 235 to 1,065 s each on 16 vCPUs (AMD EPYC, Intel Xeon).", "rev-vdW-DF2 single point of a molecule in our DFT code, with a search for lower electronic states (25 atoms): 27 s on 8 vCPUs (AMD EPYC).", "RPBE single point of a molecule in our DFT code, with a search for lower electronic states (25 atoms): 16 s on 8 vCPUs (AMD EPYC).", "rev-vdW-DF2 single points on 3 structures in our DFT code, with a search for lower electronic states (89 atoms): 1,536 s on 16 vCPUs (AMD EPYC).", "RPBE single points on 3 structures in our DFT code, with a search for lower electronic states (89 atoms): 2,630 s on 16 vCPUs (AMD EPYC 9755).", "r²SCAN+rVV10 force constants by finite differences in our DFT code, 4 runs (64 to 89 atoms): 388 to 4,197 s each on 16 vCPUs (AMD EPYC, Intel Xeon).", "r²SCAN+rVV10 force constants by finite differences in our DFT code (25 atoms): 372 s on 8 vCPUs (AMD EPYC)."]}